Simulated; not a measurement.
{"material": "amorphous Ge₂₃Te₄₁S₃₆", "family": "selector and phase-change alloys", "design": {"base": "Te", "second": "Ge", "second_percent": 23, "third": "S", "third_percent": 36, "fourth": null, "fourth_percent": 0}, "nominal_atomic_percent": {"Ge": 23.0, "S": 36.0, "Te": 41.0}, "method": "One cell of this glass, which learned potentials quenched from the melt and DFT then relaxed. One cell's values scatter about the glass's. The melts were cooled under a load, which was chosen to bring six trial glasses near their measured densities. So fast a quench leaves more disorder than a real glass has, and the composition may really crystallise or unmix. VASP then calculated the cells in r²SCAN+rVV10 at one k-point, without spin. A cell counts as relaxed if no force is over 0.15 eV/Å. A learned potential proposes how the ions follow a strain or a field, and directions in which it slides are pinned. That can leave one cell's modulus a fifth too high. The moduli are Voigt's averages, an upper bound. Neighbours are counted within 0.4 Å of the sum of their covalent radii but not across four-membered rings, and their means are over the atoms. The mean bond length averages each kind of bond's median. The formation energy is from the elements' crystals and molecules, whose runs had their own cutoff and k-meshes, with no correction. The electrons' responses are plain r²SCAN's. The spectrum is of independent electrons on a finer mesh, with the empty bands raised by HSE06's shift. Tauc's line is fitted where α is 100,000 to 400,000 per cm. The index is at 1550 nm, from that spectrum alone. The index leaves out the defects' absorption, below the Tauc gap or under 0.25 eV in r²SCAN. A nearly gapless cell's index can be a fifth from the others'.", "check_against_measurements": {"summary": "Against measurements on chalcogenide films and glasses, this method's mean error, and its root-mean-square error in a change, were: density 3% low and 4% (32 cases, and 1 with no value); Young's modulus 14% low and 20% (32 cases); index 7% high and 11% (18 cases); dielectric constant κ 4% high and 24% (8 cases, and 2 with no value); Tauc gap 22% low and 29% (27 cases). Over amorphous materials of all sorts, they were 1% high and 2% for 50 bond lengths, and 1% high and 13% for 53 coordination numbers. Between like materials the Tauc gap did no better than predicting no change. There were too few cases to judge dielectric constant κ. No formation energy or thermal conductivity was compared.", "properties": {"density": {"bar": "met", "least_change_taken_as_resolved": "10%"}, "Young's modulus": {"bar": "missed, with an error in a change of 20%, against a bar of 13% and 44% for predicting no change", "least_change_taken_as_resolved": "22%"}, "refractive index": {"bar": "missed, with an error in a change of 11%, against a bar of 3.5% and 22% for predicting no change", "least_change_taken_as_resolved": "13%"}, "mean bond length": {"bar": "missed, with an error in a change of 2.7% among films, against a bar of 2% and 22% for predicting no change", "least_change_taken_as_resolved": "4%"}, "mean coordination number": {"bar": "missed, with an error in a change of 13% (15% among films), against a bar of 10% and 69% for predicting no change", "least_change_taken_as_resolved": "17%"}}, "failed": {"Tauc gap, between like materials": "an error in a change of 29%, against a bar of 9% and 24% for predicting no change"}}, "caution": "Some of these results are doubtful; see the notes after them.", "atoms_in_the_cell": {"Ge": 23, "S": 36, "Te": 41}, "density_g_per_cm3": 4.207, "youngs_modulus_gpa": 16.873, "mean_coordination": 2.48, "mean_bond_length_angstrom": 2.451, "formation_energy_ev_per_atom": -0.09, "refractive_index": 3.29, "tauc_gap_ev": 0.611, "bulk_modulus_gpa": 12.88, "shear_modulus_gpa": 6.582, "hse06_gap_between_levels_at_gamma_ev": 0.917, "failures": ["It gave no response to a field. The electrons didn't reach self-consistency."], "structure_from_the_learned_potential": {"cubic_cell_side_angstrom": 14.549, "positions_angstrom": {"Ge": [[13.983, 1.352, 5.246], [7.857, 0.757, 4.556], [3.471, 13.958, 1.556], [6.9, 11.903, 6.024], [11.832, 0.955, 3.496], [9.508, 11.741, 3.81], [4.586, 4.889, 11.056], [6.86, 4.33, 4.999], [13.951, 9.194, 5.819], [0.942, 9.189, 2.311], [1.737, 10.33, 8.385], [3.462, 7.739, 2.852], [13.957, 3.587, 2.464], [5.59, 8.048, 5.773], [0.853, 13.183, 6.8], [2.027, 11.445, 14.493], [10.087, 9.928, 6.797], [10.373, 8.523, 12.774], [13.037, 11.409, 8.667], [4.656, 1.66, 3.947], [4.318, 12.432, 13.142], [8.026, 6.27, 11.593], [3.83, 13.147, 4.962]], "S": [[4.659, 14.377, 14.251], [4.667, 12.721, 2.957], [1.686, 9.446, 6.366], [10.255, 10.39, 2.246], [5.086, 7.514, 1.336], [1.438, 6.995, 2.203], [4.262, 0.592, 5.847], [12.295, 2.183, 1.726], [5.767, 11.981, 11.581], [0.637, 2.944, 4.285], [10.595, 11.837, 5.7], [13.542, 11.973, 6.566], [5.978, 6.63, 10.613], [2.942, 1.325, 2.55], [7.62, 13.999, 6.369], [4.714, 11.583, 6.263], [7.344, 11.323, 3.907], [2.198, 12.266, 12.404], [0.596, 9.787, 0.138], [0.309, 0.778, 7.196], [6.489, 1.055, 2.842], [13.78, 9.82, 3.522], [8.272, 2.641, 5.651], [11.849, 2.078, 5.425], [2.152, 12.582, 8.447], [11.171, 10.18, 8.748], [2.889, 9.885, 3.107], [1.66, 12.818, 4.76], [8.262, 8.602, 12.204], [3.968, 6.741, 4.72], [13.016, 13.248, 9.927], [4.176, 10.877, 0.179], [4.735, 3.792, 4.403], [13.573, 14.182, 3.862], [1.421, 13.134, 1.256], [14.486, 10.089, 9.69]], "Te": [[11.843, 6.933, 11.277], [13.432, 6.818, 13.774], [2.411, 8.813, 11.899], [10.898, 4.322, 13.582], [3.461, 3.912, 0.844], [0.003, 6.38, 9.327], [8.131, 3.089, 10.285], [1.363, 6.227, 11.799], [7.68, 10.205, 7.782], [5.293, 3.259, 8.73], [7.84, 12.111, 12.968], [8.221, 5.511, 3.096], [4.441, 0.814, 9.909], [9.641, 14.239, 2.786], [9.062, 2.907, 0.566], [0.478, 2.501, 10.623], [11.338, 2.488, 11.551], [13.503, 1.107, 12.513], [11.883, 10.564, 12.194], [9.544, 6.92, 9.316], [9.97, 4.362, 8.449], [10.254, 7.666, 5.462], [12.27, 6.258, 7.027], [6.913, 4.587, 0.003], [11.019, 7.558, 0.541], [12.157, 11.719, 1.571], [11.361, 0.05, 8.773], [12.619, 5.743, 3.088], [0.813, 3.467, 0.236], [14.379, 6.363, 5.155], [3.975, 6.286, 14.07], [2.537, 3.374, 7.789], [6.573, 5.869, 7.066], [7.532, 8.097, 3.761], [8.472, 0.09, 12.055], [2.241, 6.08, 7.73], [9.088, 13.43, 9.64], [11.038, 12.668, 13.752], [3.736, 9.191, 9.563], [6.057, 3.004, 12.467], [2.81, 1.763, 11.87]]}}, "structure_relaxed_by_dft": {"cubic_cell_side_angstrom": 14.705, "positions_angstrom": {"Ge": [[14.165, 1.336, 5.438], [7.935, 0.723, 4.547], [3.468, 14.03, 1.661], [6.979, 12.065, 6.023], [11.953, 0.981, 3.727], [9.621, 11.946, 3.807], [4.572, 4.978, 10.814], [7.031, 4.323, 4.835], [14.189, 9.339, 5.878], [0.964, 9.198, 2.384], [1.712, 10.333, 8.408], [3.489, 7.729, 2.911], [14.019, 3.64, 2.677], [5.803, 8.041, 5.659], [0.86, 13.289, 6.925], [2.049, 11.466, 0.046], [10.154, 10.145, 6.801], [10.232, 8.657, 13.062], [13.19, 11.441, 8.667], [4.743, 1.65, 3.872], [4.332, 12.535, 13.377], [8.036, 6.41, 11.642], [3.861, 13.316, 5.057]], "S": [[4.705, 14.438, 14.549], [4.678, 12.798, 3.064], [1.779, 9.638, 6.311], [10.497, 10.637, 2.249], [5.114, 7.396, 1.4], [1.442, 6.988, 2.324], [4.357, 0.657, 5.832], [12.254, 2.318, 1.998], [5.771, 12.217, 11.757], [0.609, 2.964, 4.439], [10.652, 12.08, 5.744], [13.674, 12.14, 6.592], [5.982, 6.753, 10.605], [2.955, 1.288, 2.573], [7.677, 14.177, 6.384], [4.798, 11.796, 6.392], [7.465, 11.407, 3.925], [2.182, 12.369, 12.683], [0.578, 9.825, 0.211], [0.447, 0.761, 7.341], [6.571, 0.917, 2.815], [13.968, 9.871, 3.567], [8.339, 2.615, 5.631], [12.022, 2.03, 5.705], [2.082, 12.587, 8.608], [11.178, 10.454, 8.767], [2.947, 9.906, 3.1], [1.683, 12.981, 4.876], [8.109, 8.662, 12.469], [4.035, 6.768, 4.802], [13.253, 13.155, 10.096], [4.22, 10.932, 0.229], [4.911, 3.818, 4.163], [13.733, 14.372, 3.983], [1.439, 13.14, 1.397], [14.498, 9.826, 9.438]], "Te": [[11.817, 7.322, 11.454], [13.279, 6.946, 14.044], [2.229, 8.995, 12.044], [11.253, 4.333, 13.991], [3.293, 3.892, 0.632], [0.141, 6.138, 9.667], [8.242, 3.217, 10.106], [1.371, 6.315, 12.175], [7.735, 10.377, 7.799], [5.274, 3.297, 8.481], [7.863, 12.41, 13.033], [8.436, 5.458, 2.912], [4.452, 0.791, 9.579], [9.791, 14.452, 2.844], [9.083, 2.789, 0.385], [0.727, 2.58, 11.298], [11.809, 2.599, 11.885], [13.722, 0.816, 12.669], [11.721, 10.691, 12.386], [9.553, 7.251, 9.419], [10.354, 4.703, 8.812], [10.378, 7.837, 5.526], [12.404, 6.757, 7.358], [6.969, 4.469, 14.541], [10.877, 7.611, 0.662], [12.323, 12.052, 1.551], [11.754, 14.674, 8.952], [12.74, 5.831, 3.338], [0.596, 3.477, 0.367], [14.463, 6.435, 5.429], [3.857, 6.382, 14.225], [2.694, 3.585, 7.334], [6.836, 5.871, 6.912], [7.733, 8.049, 3.564], [8.624, 0.162, 12.066], [2.299, 6.203, 7.939], [9.283, 13.786, 9.607], [11.126, 12.969, 13.928], [3.656, 9.257, 9.753], [6.202, 3.131, 12.21], [3.215, 1.553, 11.891]]}}, "notes_on_the_results": {"known_limit": "A later test found that the cells of amorphous Ge₂₃Te₄₁S₃₆ have partly unmixed. On average, Te is 67% of the atoms in a cell's richer half and 20% in the other, where a random mix would give about 49% and 33%. The means over the cells may therefore depend on their size, and needn't be a uniform film's. "}, "run_times": ["melt and quench on a learned NEP in LAMMPS, and an anneal on PET-MAD-S 1.6, 6 runs (100 atoms): 942 to 2,026 s each on 4 vCPUs (AMD EPYC).", "r²SCAN+rVV10 relaxation in VASP, 6 runs (100 atoms): 963 to 1,762 s each on 16 vCPUs (AMD EPYC, Intel Xeon).", "r²SCAN response to a field in VASP, 3 runs (100 atoms): 3,337 to 8,809 s each on 16 vCPUs (AMD EPYC).", "r²SCAN+rVV10 elastic constants in VASP, 6 runs (100 atoms): 869 to 1,683 s each on 16 vCPUs (AMD EPYC, Intel Xeon).", "HSE06 levels in VASP, 4 runs (100 atoms): 149 to 265 s each on 16 vCPUs (AMD EPYC).", "r²SCAN optical spectrum in VASP, 4 runs (100 atoms): 633 to 903 s each on 16 vCPUs (AMD EPYC).", "r²SCAN+rVV10 force constants in VASP, 2 runs (100 atoms): 639 to 1,025 s each on 16 vCPUs (AMD EPYC, Intel Xeon).", "r²SCAN response to a field in VASP, with no result: 5,976 s on 16 vCPUs (Intel Xeon)."]}